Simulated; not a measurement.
{"formula": "WSeS", "space_group": "P-6m2", "property": "Seebeck coefficient against doping and temperature", "of": {"carriers": "electrons"}, "method": {"name": "Boltzmann equation at a constant relaxation time, on HSE06's bands with spin–orbit coupling, as our own script fitted them to its levels and r²SCAN's", "program": "The DFT code and BoltzTraP2 26.3.1", "known_error": "In our tests on 16 doped crystals with gaps under 1 eV in r²SCAN, it missed 66 measured coefficients by 20 μV/K in the median, and nine in ten by under 70. Our checks add no k-points between the lines that a note describes, so a value can occasionally be off by several times what they show, above all where many bands cross near an edge, as in a supercell."}, "notes": ["Each mass is that of one parabolic band with as many electrons and the same conductivity or Seebeck coefficient. Those are of the electrons alone, and count the undoped crystal's own among them.", "While one sign of carrier conducts, the coefficient depends on how the relaxation time changes with energy, and not on its length. The second set of values has scattering in proportion to the density of states, which in doped crystals missed measurements by more, nearly always falling short, and sometimes had the wrong sign.", "Doping only moves the Fermi level in the static crystal's bands, which is crude at 10²¹ per cm³. Phonon drag and polarons are left out, and whether the crystal can be so doped or so heated isn't calculated.", "The remaining notes are on the crystal's structure and ground state.", "With spin–orbit coupling a gap in r²SCAN+rVV10 is usually too narrow, so it needn't be nearer the real one than the gap without."], "caution": "Some of these results are doubtful; see the notes after them.", "structure": {"cell": {"a": 3.232, "c": 12.826}, "sites": [["W", "1a", 0, 0, 0], ["W", "1d", "1/3", "2/3", 0.5], ["Se", "2g", 0, 0, 0.3682], ["S", "2h", "1/3", "2/3", 0.1203]], "relaxed_in": "r²SCAN+rVV10", "starting_structure": "a calculated one from the Alexandria database"}, "values": {"net_doping_per_cm3": [1e+18, 1e+19, 1e+20, 1e+21], "seebeck_coefficient_microvolt_per_K": {"300 K": [-494, -296, -106, -35], "600 K": [-558, -360, -166, -66], "900 K": [-561, -407, -214, -92]}, "seebeck_coefficient_with_scattering_by_density_of_states_microvolt_per_K": {"300 K": [-482, -285, -98, 18], "600 K": [-543, -345, -148, 20], "900 K": [-527, -374, -176, 4]}, "seebeck_coefficient_by_axis_microvolt_per_K": {"a": {"300 K": [-494, -296, -106, -30], "600 K": [-558, -360, -165, -59], "900 K": [-560, -404, -211, -84]}, "c": {"300 K": [null, null, null, -113], "600 K": [null, null, null, -170], "900 K": [null, null, -537, -202]}}, "conductivity_over_relaxation_time_1e18_per_ohm_m_s": {"300 K": [0.071, 0.7, 6.7, 48], "600 K": [0.066, 0.65, 6.3, 46], "900 K": [0.066, 0.61, 5.9, 44]}, "conductivity_over_relaxation_time_by_axis_1e18_per_ohm_m_s": {"a": {"300 K": [0.11, 1.1, 10, 67], "600 K": [0.098, 0.98, 9.4, 65], "900 K": [0.098, 0.9, 8.7, 62]}, "c": {"300 K": [null, null, null, 8.6], "600 K": [null, null, null, 8.9], "900 K": [null, null, 0.18, 9.1]}}, "undoped_seebeck_coefficient_microvolt_per_K": {"600 K": -217, "900 K": -168}, "undoped_seebeck_coefficient_with_scattering_by_density_of_states_microvolt_per_K": {"600 K": -119, "900 K": -135}, "undoped_seebeck_coefficient_by_axis_microvolt_per_K": {"a": {"600 K": -227, "900 K": -180}, "c": {"600 K": null, "900 K": null}}, "undoped_conductivity_over_relaxation_time_1e18_per_ohm_m_s": {"600 K": 0.00059, "900 K": 0.022}, "undoped_conductivity_over_relaxation_time_by_axis_1e18_per_ohm_m_s": {"a": {"600 K": 0.00087, "900 K": 0.032}, "c": {"600 K": null, "900 K": 0.0013}}, "undoped_carriers_of_each_sign_per_cm3": {"600 K": 5400000000000000.0, "900 K": 2.2e+17}, "fermi_level_above_the_conduction_band_bottom_eV": {"300 K": [-0.09, -0.03, 0.06, 0.39], "600 K": [-0.23, -0.11, 0.04, 0.36], "900 K": [-0.38, -0.2, 0.0, 0.34]}, "conductivity_mass_in_electron_masses": {"300 K": [0.4, 0.4, 0.42, 0.59], "600 K": [0.43, 0.43, 0.45, 0.61], "900 K": [0.46, 0.46, 0.48, 0.64]}, "seebeck_mass_in_electron_masses": {"300 K": [1.0, 0.98, 0.83, 1.2], "600 K": [0.83, 0.82, 0.76, 1.1], "900 K": [0.79, 0.79, 0.78, 1.1]}, "highest_power_factor_over_relaxation_time_1e10_W_per_m_K2_s": {"300 K": 8.8, "600 K": 20, "900 K": 37}, "doping_at_that_power_factor_per_cm3": {"300 K": 4e+19, "600 K": 1e+21, "900 K": 1e+21}, "seebeck_coefficient_at_that_power_factor_microvolt_per_K": {"300 K": -169, "600 K": -66, "900 K": -92}, "with_a_coefficient_of_at_least_100_microvolt_per_K": {"highest_power_factor_over_relaxation_time_1e10_W_per_m_K2_s": {"600 K": 17, "900 K": 34}, "doping_at_that_power_factor_per_cm3": {"600 K": 1e+20, "900 K": 7e+20}, "seebeck_coefficient_at_that_power_factor_microvolt_per_K": {"600 K": -166, "900 K": -101}}, "gap_of_these_bands_eV": 0.98}, "ground_state": {"method": "r²SCAN+rVV10", "program": "dft", "energy_above_hull_meV_per_atom": 13, "magnetic_order": "none"}, "notes_on_the_results": {"notes": ["The bands are r²SCAN's, corrected by a fit to HSE06's own levels at 44 k-points. Near the edges the fit misses a point that is left out of it by about 2 meV, on average.", "The bands have a gap of 0.98 eV, against a gap of 0.71 eV in r²SCAN with spin–orbit coupling.", "The sums count the calculated bands' states within 1.2 eV of the band edges, with BoltzTraP2's limit on the Fermi function's argument (fd._FD_XMAX) set to 60. For the second set, our script finds the mean squared velocity at each energy in bins of 0.005 meV, on up to eight randomly shifted k-meshes.", "BoltzTraP2 interpolated the bands from 150 k-points that symmetry leaves distinct, and misses further points near the edges by about 2 meV. The crystal's lattice planes lie up to 12.8 Å apart, so each k-point near a band edge was put on a line of 12 across the zone, at right angles to those planes. As a check, the sums were repeated with lines of half as many, and with a Fourier series that is smoother from one line to the next, each time with other random shifts. That changes the given tables of Seebeck coefficients and conductivities by 5% or less, with a coefficient's size taken as at least 86 μV/K and at most 500. Any that it changes by over 5%, or doesn't give, is null, as is an axis's coefficient wherever its conductivity is. So is any mass or power factor that rests on one, or itself changes by over 10%, or whose best doping isn't settled. The values along an axis are null wherever it conducts under 2% as well as the best, since the fit's errors of a few meV can exceed the bands' own dispersion along it.", "The undoped crystal's own electrons and holes change the coefficient by 10 μV/K or more up to 10¹⁸ per cm³ at 900 K, and the second set's often at heavier doping and lower temperature too. Those values hang on the gap, and on giving electrons and holes the same relaxation time.", "The undoped values hang on the gap, and the coefficient above all on the assumption that electrons and holes have the same relaxation time. At 600 K they hold only for a perfect crystal, since a real one's defects can outnumber so few carriers. At 300 K so few carriers cross the gap that they aren't given.", "The values without an axis are for grains of all orientations side by side. It can conduct under 5% as well along c as it does at best, so the coefficient there is of little use, and a few carriers of the other sign can set it.", "The highest power factor is sought among the dopings of 10¹⁷ to 10²¹ per cm³ that give the coefficient the carriers' own sign, and leave the Fermi level within 0.5 eV of the gap. At 600 and 900 K it is still rising at one of those limits. At 600 and 900 K its coefficient is under 100 μV/K in size, so the carriers' own conduction of heat would leave a poor thermoelectric.", "The remaining notes are on the crystal's structure and ground state.", "The crystal's relaxation began in space group P3m1 with 6 atoms in the primitive cell, and ended within 0.03 Å of the higher symmetry of space group P-6m2.", "At its size, the gap in r²SCAN+rVV10 is typically 20 to 40% too narrow, by our tests, and can be under half the real one."]}, "run_times": {"this_property": ["r²SCAN single point, 2 runs (6 atoms): 5 s (98 k-points) and 6 s (432 k-points) on 4 vCPUs (AMD EPYC).", "r²SCAN single point with band energies, 2 runs (6 atoms, 300 k-points): 8 s (bands at 12 k-points) and 14 s (bands at 124 k-points) on 4 vCPUs (AMD EPYC).", "r²SCAN+SOC single point with band energies, 3 runs (6 atoms, 243 k-points): from 12 s (bands at 38 k-points) to 26 s (bands at 92 k-points) on 16 vCPUs, summing to 51 s.", "r²SCAN+SOC single point with band energies, 2 runs (6 atoms, 243 k-points): 27 s (bands at 14 k-points) and 30 s (bands at 13 k-points) on 4 vCPUs (AMD EPYC).", "Gaussian-process model of a hybrid's correction to the bands, 3 runs: 1 to 2 s each on 4 vCPUs (AMD EPYC), summing to 5 s.", "HSE06+SOC single point with band energies, 2 runs (6 atoms, 72 k-points, light settings): 1.7 min (bands at 12 k-points) and 2.0 min (bands at 18 k-points) on 16 vCPUs (AMD EPYC).", "BoltzTraP2, band interpolation and Boltzmann transport, 3 runs (6 atoms, 8 bands): from 17 s (96 irreducible k-points) to 19 s (150 irreducible k-points) on 4 vCPUs (AMD EPYC), summing to 53 s.", "Together these used 83 vCPU-minutes."]}}